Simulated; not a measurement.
{"material": "amorphous Al₅₃Hf₃₆Si₁₁ oxide", "nominal_atomic_percent": {"Al": 19.38, "Hf": 13.16, "O": 63.44, "Si": 4.02}, "how_its_cells_were_made": "The learned potential PET-MAD-S 1.6 cooled 6 melts of about 100 atoms (starting temperature 3900 to 4400 K) at 87 to 96 K/ps, with its pressure corrected to DFT's, to 45% of their starting temperature, and then to 300 K in a few ps. VASP, in r²SCAN+rVV10 without spin, then relaxed each glass's atoms and volume at 0 K. Springs kept the hot anions from pairing. So fast a quench leaves more disorder than a real glass has, and the composition may really crystallise or unmix.", "cell": "Number 1 of 6. One cell's values scatter about the glass's.", "atoms_in_the_cell": {"Al": 20, "Hf": 13, "O": 64, "Si": 4}, "structure": {"method": "A learned potential's quench, last relaxed in r²SCAN+rVV10 by our DFT code.", "cubic_cell_side_angstrom": 10.383, "positions_angstrom": {"Al": [[8.02, 0.04, 9.83], [0.77, 6.44, 3.69], [9.37, 6.19, 0.83], [5.55, 3.89, 9.97], [10.24, 7.56, 5.97], [8.25, 2.53, 8.14], [6.7, 0.57, 5.44], [2.52, 3.01, 0.84], [6.13, 7.12, 0.1], [8.05, 2.76, 0.95], [8.14, 2.56, 3.94], [6.25, 5.08, 7.68], [7.7, 0.03, 2.6], [0.16, 3.51, 9.88], [3.03, 8.38, 5.49], [5.99, 8.37, 4.48], [7.86, 5.65, 5.13], [3.53, 3.9, 7.12], [2.2, 6.35, 7.1], [2.26, 1.07, 8.93]], "Hf": [[5.31, 1.41, 8.03], [9.17, 5.39, 7.88], [10.37, 0.17, 4.6], [7.53, 8.48, 7.67], [3.02, 4.44, 4.25], [3.33, 7.7, 2.06], [3.11, 8.5, 9.12], [0.02, 8.76, 9.01], [0.22, 3.5, 5.85], [0.4, 9.28, 1.6], [6.51, 5.48, 2.5], [5.08, 0.13, 0.44], [2.96, 1.33, 5.73]], "O": [[9.91, 2.88, 3.79], [10.24, 5.5, 2.27], [3.87, 4.12, 0.27], [2.69, 6.04, 3.1], [8.24, 1.87, 9.81], [7.55, 4.11, 8.42], [1.44, 2.15, 10.02], [6.47, 2.25, 4.57], [6.28, 4.73, 5.86], [7.4, 6.41, 7.06], [3.53, 7.95, 7.17], [1.56, 7.28, 5.53], [8.78, 4.33, 6.09], [7.13, 1.65, 7.1], [4.85, 8.49, 10.33], [3.05, 6.73, 0.14], [5.7, 5.71, 9.39], [4.39, 3.1, 5.68], [3.15, 2.08, 7.76], [0.72, 1.51, 5.89], [4.85, 0.59, 6.2], [9.29, 9.75, 2.91], [3.37, 1.7, 3.82], [5.5, 2.05, 10.02], [3.39, 5.46, 5.98], [0.91, 4.72, 4.26], [9.56, 5.12, 9.82], [7.72, 4.36, 3.73], [3.46, 1.54, 1.25], [5.0, 4.32, 3.55], [6.8, 6.81, 4.13], [1.48, 7.38, 8.48], [9.48, 6.59, 4.74], [1.8, 3.4, 2.41], [4.24, 8.08, 4.24], [3.96, 9.79, 2.25], [5.1, 3.68, 8.08], [1.4, 0.39, 2.72], [6.37, 10.26, 8.92], [10.16, 7.66, 0.4], [1.52, 4.52, 0.09], [1.24, 7.97, 2.9], [2.24, 9.92, 5.22], [9.85, 9.19, 5.77], [1.52, 9.97, 8.42], [6.48, 9.95, 3.76], [7.83, 1.78, 2.36], [0.62, 5.33, 6.98], [6.74, 3.96, 0.98], [2.91, 5.13, 8.35], [9.79, 3.26, 1.22], [7.68, 6.48, 1.22], [2.19, 3.37, 5.92], [8.83, 9.87, 8.26], [9.96, 3.14, 8.12], [6.6, 9.1, 6.02], [7.03, 10.13, 0.99], [7.36, 7.88, 9.49], [5.16, 6.76, 1.73], [2.13, 9.04, 0.52], [9.49, 7.47, 7.62], [3.81, 0.16, 9.19], [9.7, 10.12, 0.12], [8.49, 1.02, 4.88]], "Si": [[0.24, 3.89, 2.65], [5.68, 3.6, 4.88], [3.0, 0.71, 2.59], [2.86, 5.26, 9.96]]}}, "density": {"method": "The volume that VASP's r²SCAN+rVV10 gave after the learned potential's quench.", "known_error": "It was 4% from the measured density (root mean square) in 45 oxide glasses and dense films.", "g_per_cm3": 5.93}, "thermal_conductivity": {"method": "Calculated by the harmonic theory of Allen and Feldman, in r²SCAN+rVV10 without spin, by our plane-wave PAW DFT code. That relaxed the cell's atoms again at its volume, to 0.003 eV/Å, and found its force constants by perturbation theory, at 500 eV and Γ. They were interpolated to 4×4×4 wavevectors, with the long-ranged forces of the Born charges. A mode's diffusivity sums its couplings to the others by the heat flux, and we gave that sum's delta function a Gaussian's standard deviation of 1.4 meV, which is four spacings of the lower half of the modes. The modes have Bose–Einstein statistics, and the structure is frozen at every temperature. Anharmonicity, the long free paths of sound waves, any electrons' heat and a film's interfaces are left out.", "known_error": "It usually reads low, and it failed its check on films. For about 55 bulk oxide glasses at room temperature, it gave a median 0.8 of the measured value, and 0.65 to 1.1 for eight in ten. About a quarter of those were measured as diffusivities, which we multiplied by our own heat capacities. For 19 oxide and nitride films the median was 0.8 too, but that range was 0.5 to 1.6, and it predicted the changes between one laboratory's films no better than assuming none. In–Zn and In–Ga–Zn oxides read 0.45 to 0.75, and no oxide of Hf or Zr could be checked. Other temperatures are nearly unchecked, and the cold values can be much lower still, as Si₃N₄'s was at 100 K.", "at_300_k_w_per_m_k": 0.952, "along_x_y_and_z_at_300_k_w_per_m_k": [1.0, 0.929, 0.926], "by_temperature_w_per_m_k": {"100 K": 0.359, "150 K": 0.566, "200 K": 0.733, "250 K": 0.859, "300 K": 0.952, "400 K": 1.07, "500 K": 1.14, "600 K": 1.18}}, "dielectric_response": {"method": "Perturbation theory in r²SCAN+rVV10 by our DFT code, on a shifted 2×2×2 mesh, with the ions' part from the harmonic modes at Γ. One soft mode can dominate that part in a cell.", "known_error": "These weren't themselves checked against measurements. In 356 oxide cells both constants were a median 2% above those of a method in VASP, whose static constant erred by about 25% against measured oxides. That one was 1.6 to 1.8 times too high for five of nine films with much La or Zr, and only 0.4 to 0.6 of the four highest measured constants, those of Nb₂O₅, SrTa₂O₆, LaLuO₃ and a bismuth borate.", "electronic_dielectric_constant": 3.45, "static_dielectric_constant": 13.5, "mean_born_charges_e": {"Al": 2.99, "Hf": 4.65, "O": -2.09, "Si": 3.42}}, "run_times": ["r²SCAN+rVV10 relaxation, perturbation theory with a field and Allen–Feldman sums in our DFT code (101 atoms): 552 s on 16 vCPUs (AMD EPYC)."]}